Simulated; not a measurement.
{"formula": "Mg2InSbN4", "space_group": "Pmn2_1", "property": "point defect", "of": {"defect": "In on Mg's site"}, "method": {"name": "r²SCAN supercell at one k-point, searched from several starting structures in PBEsol, relaxed in VASP, given its energies by single points in our DFT code, corrected for its size, and set against HSE06's band edges", "program": "VASP 6.6.1 for the supercells' structures, with our DFT code for their energies, our DFT code for the band edges and the permittivity, and pydefect 0.10.1 for the correction", "known_error": "This sort of defect wasn't checked systematically, but donors' levels deeper than 0.1 eV were 0.4 eV from measured ones on average, and anion vacancies' 0.6 eV; formation energies were 0.5 eV off for Schottky and Frenkel pairs, nearly all in halides, and a like calculation of neutral oxygen vacancies was 0.8 eV off. All those tests but the oxygen vacancies' had VASP's energies for the supercells, and not our DFT code's. The cells weren't relaxed again in our DFT code, which would usually change the energies only slightly."}, "notes": ["Charges from +1 to −1 were calculated, in a supercell of 64 atoms whose images lie 10.6 Å apart. There, at one mean-value k-point, away from Γ, VASP relaxed ten defect structures with PBEsol, and then, with r²SCAN, the best at each charge that the defect held. A relaxation stops, often at its first step in the second functional, once it is predicted to gain under 4 meV more in the first or 8 meV in the second, and that gain is counted. One that runs out of steps may have up to 50 meV left. The size correction (after Kumagai and Oba) uses a static permittivity of 8.4 to 10.4 by axis.", "Only the nearest neighbours are listed, so longer bonds may be left out.", "The remaining notes are on the crystal's structure and ground state.", "The gap in r²SCAN is typically 20 to 30% too narrow, by our tests."], "caution": "Some of these results are doubtful; see the notes after them.", "values": {"host_band_gap_eV": 2.24, "stable_charges": [1, 0], "further_charges_may_be_stable": true, "transition_levels": [{"charges": "+1/0", "above_valence_band_eV": 2.21, "below_conduction_band_eV": 0.03, "kind": "shallow donor"}], "formation_energy_with_fermi_level_at_valence_band_top_eV": {"+1": -1.53, "0": 0.68}, "formation_energy_with_fermi_level_in_mid_gap_eV": -0.41, "growth_for_these_energies": {"chemical_potentials_from_elements_at_0_K_eV": {"In": -0.2, "Mg": -1.54}, "in_equilibrium_with": ["solid Mg₃N₂ from the Materials Project", "solid InN from the Materials Project"]}, "opposite_growth": {"chemical_potentials_from_elements_at_0_K_eV": {"In": -0.39, "Mg": -1.54}, "in_equilibrium_with": ["solid InSb from the Materials Project", "solid Mg₃N₂ from the Materials Project", "solid Mg₂SbN₃ from the Materials Project"], "adds_to_formation_energy_eV": 0.19}}, "structure": {"cell": {"a": 6.831, "b": 5.943, "c": 5.486}, "sites": [["Mg", "4b", 0.2492, 0.167, 0], ["In", "2a", 0, 0.3351, 0.4989], ["Sb", "2a", 0, 0.6701, 0.9952], ["N", "2a", 0, 0.349, 0.1022], ["N", "2a", 0, 0.6779, 0.632], ["N", "4b", 0.2355, 0.8337, 0.1177]], "relaxed_in": "r²SCAN", "starting_structure": "a calculated one from the Alexandria database"}, "ground_state": {"method": "r²SCAN", "program": "our DFT code", "energy_above_hull_meV_per_atom": 7, "magnetic_order": "none"}, "notes_on_the_results": {"notes": ["Aligned by the mean electrostatic potential, HSE06's valence-band top lies 0.54 eV below r²SCAN's, and its conduction-band bottom 0.16 eV above r²SCAN's, whose gap is 1.55 eV with the supercell's settings. These values leave out spin–orbit coupling, which hardly changes the ground state's gap. Unless it is said below, a deep level stays put while those edges move, so its depth changes by that edge's shift.", "The formation energies and levels are from single points in our DFT code with r²SCAN, at the same k-point, on the structures that VASP relaxed: the perfect cell's and the defect's at a charge of +1. The elements' energies are our DFT code's too, as the chemical potentials are. The structures, the spins, the orbitals that decide which states count and the band masses are VASP's. So are r²SCAN's own gap and band edges above.", "The level (+1/0) is shallow: no deeper state of its electron was found by a search that began in PBEsol, and a hydrogen-like model with a calculated band mass of 0.18 free-electron masses binds it by roughly 0.028 eV.", "At a charge of +1, it has 4 N at 2.13 to 2.16 Å, where Mg had 4 N at 2.09 Å.", "By these energies the crystal can't form from N₂ at 1000 K and 1 bar (−1.03 eV for N), so, of the growths that its competing phases allow, the one that needs the least of that gas is taken, whether or not it is the best. These energies put the crystal 1 meV per atom above its competing phases of other formulas, which is within the functional's error, so it is taken as level with them, which narrows the chemical potentials' range or fixes them.", "At a charge of −1 the extra electrons spread widely from each of the search's usual starting structures that settled in PBEsol, whose conduction band lies too low. So four distorted starting structures were relaxed again at a k-point where that band lies 0.92 eV higher. None gave a settled structure with those electrons localised in the gap. A DX centre isn't ruled out.", "With the Fermi level less than 1.53 eV above the valence-band top its energy is below zero, so it would form until it had pushed the Fermi level back."]}, "run_times": {"this_property": ["Our DFT code, r²SCAN single point, 3 runs: from 11 s (16 atoms, 48 k-points) to 35 s (64 atoms, 1 k-point) on 4 vCPUs, summing to 76 s.", "Our DFT code, HSE06 single point (16 atoms, 54 k-points): 61 s on 16 vCPUs (AMD EPYC).", "Our DFT code, r²SCAN single point with band energies (16 atoms, 108 k-points, bands at 4 k-points): 18 s on 4 vCPUs (AMD EPYC).", "Our DFT code, r²SCAN DFPT Γ-point phonons, permittivity and Born charges with their ground state (16 atoms, 72 k-points, 336-point k-mesh for the density and further k-points of its own for the field's response): 2.9 min on 16 vCPUs (AMD EPYC).", "pydefect, finite-size charge corrections, 9 runs: 2 to 3 s each on 4 vCPUs, summing to 21 s.", "Its runs, timed or not, include those on the perfect crystal, and any on an element, but not those behind its hull of competing phases."]}}